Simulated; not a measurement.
{"formula": "BaSrCaWO6", "space_group": "P222", "property": "band gap", "method": {"name": "HSE06, without phonons or spin–orbit coupling, but for the values that name the coupling", "program": "dft"}, "notes": ["The change that spin–orbit coupling makes to the gap is from HSE06 made self-consistent with it."], "structure": {"cell": {"a": 8.331, "b": 8.328, "c": 8.294}, "sites": [["Ba", "1a", 0, 0, 0], ["Ba", "1b", 0.5, 0, 0], ["Ba", "1d", 0, 0, 0.5], ["Ba", "1h", 0.5, 0.5, 0.5], ["Sr", "1c", 0, 0.5, 0], ["Sr", "1e", 0.5, 0.5, 0], ["Sr", "1f", 0.5, 0, 0.5], ["Sr", "1g", 0, 0.5, 0.5], ["Ca", "4u", 0.251, 0.2507, 0.7497], ["W", "4u", 0.2494, 0.2548, 0.2514], ["O", "4u", 0.0211, 0.2415, 0.281], ["O", "4u", 0.232, 0.4806, 0.2888], ["O", "4u", 0.2179, 0.284, 0.0224], ["O", "4u", 0.2598, 0.0242, 0.2227], ["O", "4u", 0.2882, 0.2193, 0.4773], ["O", "4u", 0.4772, 0.2755, 0.215]], "relaxed_in": "r²SCAN", "starting_structure": "a calculated one from the Materials Project"}, "values": {"band_gap_eV": 4.35, "gap_type": "direct", "valence_top_at": "Γ", "conduction_bottom_at": "Γ", "least_direct_gap_eV": 4.35, "band_gap_with_spin_orbit_eV": 4.33, "least_direct_gap_with_spin_orbit_eV": 4.33}, "ground_state": {"method": "r²SCAN", "program": "dft", "energy_above_hull_meV_per_atom": 16, "band_gap_eV": 3.34, "band_gap_with_spin_orbit_eV": 3.31, "magnetic_order": "none"}, "notes_on_the_results": {"on_the_method": {"known_error": "In our tests on 35 oxides of early transition metals to which it gave over 4 eV, HSE06's gap was always wider than the measured one, mostly an edge of absorption, by 1.0 eV on average."}}, "run_times": {"this_property": ["HSE06 single point with band energies (40 atoms, 3×3×3 k-mesh, bands at 7 k-points): 66 s on 32 vCPUs (Intel Xeon).", "HSE06 single point (40 atoms, 8 k-points): 20 s on 16 vCPUs (AMD EPYC).", "HSE06+SOC single point (40 atoms, 8 k-points): 2.6 min on 32 vCPUs (Intel Xeon).", "Together these used 2.0 vCPU-hours."]}}